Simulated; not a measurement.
{"formula": "MgAu6Ge2", "space_group": "C2/m", "property": "Bader charges", "method": {"name": "r²SCAN, with Bader's analysis of the density", "program": "our DFT code", "known_error": "In our tests on over 100 crystals, our DFT code's and VASP's mean charges of an element differed by 0.01 e in the median, and by about 0.3 e at most, in perchlorates, where our DFT code's match a calculation with all the electrons."}, "notes": ["Sites are numbered by element in the order of the structure's list, and are given only where an element's atoms differ by 0.05 e or more.", "A Bader charge is not an oxidation state: in a salt it's usually smaller, and in an alloy it also counts how the atoms share the space.", "Our own script averages the atoms' charges, and gives any maximum of the density on a bond between two like atoms of a non-metal or metalloid to those atoms.", "Electrons between the atoms, as in an electride, count as an atom's unless the density has a maximum there.", "The values leave out spin–orbit coupling."], "structure": {"cell": {"a": 11.066, "b": 4.842, "c": 7.87, "beta": 127.18}, "sites": [["Mg", "2a", 0, 0, 0], ["Au", "4i", 0.1498, 0, 0.8182], ["Au", "4i", 0.325, 0, 0.3608], ["Au", "4i", 0.5373, 0, 0.8612], ["Ge", "4i", 0.1461, 0, 0.4748]], "relaxed_in": "r²SCAN", "starting_structure": "a calculated one from the Alexandria database"}, "values": {"mean_charges_e": {"Mg": 1.64, "Au": -0.43, "Ge": 0.49}, "charges_of_unlike_sites_e": {"Au1": -0.37, "Au2": -0.45, "Au3": -0.48}, "mean_basin_volumes_Å3": {"Mg": 5.8, "Au": 21.7, "Ge": 16.0}}, "ground_state": {"method": "r²SCAN", "program": "our DFT code", "energy_above_hull_meV_per_atom": 126, "magnetic_order": "none"}, "run_times": {"this_property": ["Our DFT code, r²SCAN single point with Bader charges (9 atoms, 560 k-points): 22 s on 16 vCPUs (Intel Xeon)."]}}